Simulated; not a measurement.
{"reaction": "Ir(acac)(C4H6) → Ir(acac) + butadiene", "what": "Loss of C4H6 from (acetylacetonato)(butadiene)iridium as a neutral molecule, in the gas", "ligands": {"acac": "acetylacetonato", "C4H6": "butadiene"}, "about": "Each species is calculated as one uncharged molecule in vacuum, in its lowest form found, whatever its form in a real solid, liquid or vapour. Molecules are chosen to fill series, and some have never been made.", "series": ["Loss of C4H6 from M(acac)(C4H6) as a neutral molecule, in the gas", "Loss of L from Ir(acac)L as a neutral molecule, in the gas", "Loss of C4H6 from Ir(C4H6)Z as a neutral molecule, in the gas"], "method": {"program": "The DFT code, in Gaussian basis sets, with all electrons and scalar relativity (X2C).", "structures": "Shapes, conformers and spins were searched with the learned potential OrbMol-v2. The lowest few of each spin were then relaxed in PBE0-D3(BJ), which also gave the harmonic vibrations. That used x2c-TZVPPall on C and H, and the energies' basis on other atoms.", "energies": "Single points on those structures, each with a search for lower electronic states, in x2c-TZVPPall (quadruple zeta from K on) with added diffuse functions, and with no counterpoise correction. Open shells are unrestricted, and so is a singlet where that lowers it. Each species has the spin that is lowest in ωB97M-V, which is the main method. ωB97M(2) is a double hybrid. Its second-order term can fail badly for a partly filled d shell, above all in the first row.", "CCSD(T)": "On restricted Hartree–Fock orbitals, in x2c-TZVPPall, plus MP2's change on going to x2c-QZVPPall with added diffuse functions. Hf to Hg instead have cc-pwCVTZ-PP and cc-pwCVQZ-PP, with core potentials. The valence is correlated, with any shells just under it, and the rest is frozen. It isn't extrapolated to a complete basis.", "thermal_terms": "An ideal gas at 1 bar, of rigid rotors with PBE0-D3(BJ)'s unscaled harmonic vibrations. The entropy of modes under about 100 cm⁻¹ is damped by Grimme's formula. Only one conformer counts, so entropies and free energies of floppy molecules are rough. All the methods share these terms, and the spin–orbit shift.", "charges_and_bond_orders": "Intrinsic charges and spin populations come from the DFT code's own form of intrinsic atomic orbitals, and bond orders are Wiberg–Mayer indices in similar orbitals.", "spin_orbit_coupling": "Its shift is that of self-consistent two-component PBE0, in a triple-zeta basis with spin–orbit core potentials on heavy atoms. A light degenerate radical has its first-order lowering instead, and a free F, Cl or Br atom has its hydride's shift plus that lowering (an atom's from the DFT code's built-in PBE atom)."}, "check_against_measurements": "This reaction counts as unchecked, as the check had too few cases like it. On 25 measured binding enthalpies of neutral ligands (mostly CO on transition metals, and amines and ethers on group 13), ωB97M-V is off by a mean of 13 kJ/mol (12%), and misses the marks that were set beforehand.", "check_of_the_search": "Of 139 random reactions that were searched again, with 2.5 times the effort and other random starts, 0 of 263 species and 2 of 32 saddles came out over 4 kJ/mol lower. The largest fall in a barrier was 41 kJ/mol (13%). The reaction enthalpies moved by a mean of 0.1 kJ/mol (0.04%). That leaves out 1 whose repeat hadn't ended.", "products_less_reactants": {"enthalpy_at_298_K_kJ_per_mol": {"ωB97M-V": 399.7, "PBE0-D3(BJ)": 410.5, "r²SCAN-D4": 407.9, "ωB97M(2)": 430.0, "CCSD(T)": 410.2}, "agreement": "The 5 values agree on its sign. They span 30 kJ/mol, or 8% of ωB97M-V's.", "its_parts_kJ_per_mol": {"ωB97M-V electronic energy": 417.2, "spin–orbit shift": -10.9, "PBE0-D3(BJ) zero-point energy": -9.7, "heating to 298 K": 3.2}, "PBE0-D3(BJ)_entropy_at_298_K_J_per_mol_K": 195, "ωB97M-V_Gibbs_energy_at_1_bar_kJ_per_mol": {"298 K": 342, "500 K": 301, "700 K": 261}, "D3(BJ)_dispersion's_part_of_PBE0's_value_kJ_per_mol": 14.2}, "the_broken_bond_in_PBE0-D3(BJ)": {"ligand": "C4H6", "binds": "by 4 of its 4 possible donor atoms", "distances_Å": {"Ir–C": [2.072, 2.072, 2.098, 2.098]}, "sum_of_those_bonds'_orders": 2.25, "ligand's_intrinsic_charge_e": -0.24, "ligand's_Bader_charge_e": -0.18, "electronic_energy_to_part_the_unrelaxed_fragments_kJ_per_mol": 640, "their_relaxation_afterwards_kJ_per_mol": {"the rest": -47, "the ligand": -165}}, "ceilings_on_the_rate": {"method": "A rough ceiling, as no path was searched: the equilibrium constant, times the rate at which the two products would rejoin if every collision of hard spheres 5 Å across did so, and at most kT/h. A barrier to rejoining, a change of spin or the need to line up makes the real rate lower, perhaps by powers of ten. It's the forward rate alone, in the high-pressure limit, so a small molecule at a reactor's pressure can be far slower, and a surface far faster. The rates aren't checked against measurements, and an error of 10 kJ/mol changes one 8-fold at 300 °C. The methods share their entropies, whose error can be tenfold too, and isn't in the spread.", "200 °C": {"log10_of_the_rate_per_s": {"ωB97M-V": -24.1, "PBE0-D3(BJ)": -25.3, "r²SCAN-D4": -25.0, "ωB97M(2)": -27.4, "CCSD(T)": -25.2}, "spread_across_methods_in_powers_of_ten": 3.3, "in_ωB97M-V": {"set_by": "the products' parting", "ΔH_kJ_per_mol": 398, "log10_of_the_prefactor_of_exp(−ΔH/RT)_per_s": 19.9}}, "300 °C": {"log10_of_the_rate_per_s": {"ωB97M-V": -16.4, "PBE0-D3(BJ)": -17.4, "r²SCAN-D4": -17.1, "ωB97M(2)": -19.1, "CCSD(T)": -17.3}, "spread_across_methods_in_powers_of_ten": 2.8, "in_ωB97M-V": {"set_by": "the products' parting", "ΔH_kJ_per_mol": 397, "log10_of_the_prefactor_of_exp(−ΔH/RT)_per_s": 19.8}}, "400 °C": {"log10_of_the_rate_per_s": {"ωB97M-V": -11.0, "PBE0-D3(BJ)": -11.8, "r²SCAN-D4": -11.6, "ωB97M(2)": -13.3, "CCSD(T)": -11.8}, "spread_across_methods_in_powers_of_ten": 2.3, "in_ωB97M-V": {"set_by": "the products' parting", "ΔH_kJ_per_mol": 396, "log10_of_the_prefactor_of_exp(−ΔH/RT)_per_s": 19.7}}}, "species": [{"species": "Ir(acac)(C4H6)", "name": "(acetylacetonato)(butadiene)iridium", "formula": "C9H13IrO2", "spin": "singlet", "spins_tried": ["singlet", "triplet"], "starts_relaxed": {"by the learned potential": 54, "by DFT, until clearly higher": 5}, "in_PBE0-D3(BJ)": {"bonds_to_the_centre": [{"ligand": "acac", "count": 1, "binds": "by 2 of its 2 possible donor atoms", "distances_Å": {"Ir–O": [2.026, 2.026]}, "sum_of_those_bonds'_orders": 0.79, "ligand's_intrinsic_charge_e": -0.47}, {"ligand": "C4H6", "count": 1, "binds": "by 4 of its 4 possible donor atoms", "distances_Å": {"Ir–C": [2.072, 2.072, 2.098, 2.098]}, "sum_of_those_bonds'_orders": 2.25, "ligand's_intrinsic_charge_e": -0.24}], "angles_degrees": {"C4H6–Ir–O": [136], "O–Ir–O": [88]}, "centre's_charge_e": {"intrinsic": 0.72, "Bader": 0.79}, "dipole_moment_D": 2.08, "highest_filled_level_eV": -5.83, "orbital_gap_eV": 4.58, "zero_point_energy_kJ_per_mol": 531.6, "entropy_at_298_K_J_per_mol_K": 474, "strongest_harmonic_infrared_bands_[cm⁻¹,km/mol]": [[1443, 115], [1473, 72], [1585, 388], [1629, 426], [3123, 43]], "atoms_Å": "Ir 0.000 0.000 0.000; C -2.593 -0.790 -3.354; C -2.140 -0.186 -2.061; O -1.002 -0.585 -1.660; C -2.962 0.722 -1.396; C -2.676 1.296 -0.159; C -3.673 2.208 0.486; O -1.615 1.109 0.516; H -1.859 -0.569 -4.131; H -3.569 -0.422 -3.663; H -2.632 -1.876 -3.249; H -3.911 0.966 -1.853; H -4.569 2.334 -0.117; H -3.210 3.182 0.656; H -3.947 1.807 1.464; C 0.833 0.118 1.922; C 1.734 0.620 0.951; C 2.052 -0.238 -0.163; C 1.439 -1.514 -0.198; H 0.943 -0.881 2.332; H 0.402 0.837 2.611; H 2.017 1.665 0.908; H 2.568 0.183 -1.018; H 1.475 -2.050 -1.141; H 1.416 -2.154 0.678"}}, {"species": "Ir(acac)", "name": "(acetylacetonato)iridium", "formula": "C5H7IrO2", "spin": "singlet", "spins_tried": ["singlet", "triplet", "quintet"], "starts_relaxed": {"by the learned potential": 38, "by DFT, until clearly higher": 3}, "in_PBE0-D3(BJ)": {"bonds_to_the_centre": [{"ligand": "acac", "count": 1, "binds": "by 2 of its 2 possible donor atoms", "distances_Å": {"Ir–O": [1.887, 1.887]}, "sum_of_those_bonds'_orders": 1.48, "ligand's_intrinsic_charge_e": -0.31}], "angles_degrees": {"O–Ir–O": [103]}, "centre's_charge_e": {"intrinsic": 0.31, "Bader": 0.53}, "dipole_moment_D": 2.48, "highest_filled_level_eV": -5.35, "orbital_gap_eV": 3.79, "zero_point_energy_kJ_per_mol": 297.9, "entropy_at_298_K_J_per_mol_K": 392, "strongest_harmonic_infrared_bands_[cm⁻¹,km/mol]": [[687, 45], [1444, 71], [1464, 74], [1550, 52], [1571, 272]], "atoms_Å": "Ir 0.000 0.000 0.000; C -3.133 1.361 -2.302; C -2.301 1.014 -1.110; O -1.164 0.491 -1.402; C -2.768 1.259 0.183; C -2.140 1.004 1.403; C -2.813 1.340 2.694; O -0.975 0.481 1.543; H -4.083 1.803 -2.012; H -3.323 0.464 -2.894; H -2.591 2.063 -2.940; H -3.749 1.708 0.247; H -2.928 0.437 3.298; H -3.792 1.784 2.531; H -2.195 2.036 3.264"}}, {"species": "butadiene", "name": "1,3-butadiene", "formula": "C4H6", "smiles": "C=CC=C", "spin": "singlet"}], "run_times": ["search over shapes, conformers and spins, with the learned potential OrbMol-v2, 3 runs (10 to 25 atoms): 28 to 250 s each on 4 vCPUs (AMD EPYC).", "PBE0-D3(BJ) relaxations and vibrations, in the DFT code (25 atoms): 732 s on 16 vCPUs (AMD EPYC).", "single points in four functionals, with PBE0's charges and bond orders, in the DFT code (25 atoms): 258 s on 16 vCPUs (AMD EPYC).", "PBE0-D3(BJ) relaxations and vibrations, in the DFT code (15 atoms): 631 s on 8 vCPUs (AMD EPYC).", "single points in four functionals, with PBE0's charges and bond orders, in the DFT code (15 atoms): 753 s on 8 vCPUs (AMD EPYC).", "PBE0-D3(BJ) relaxations and vibrations, in the DFT code (10 atoms): 17 s on 4 vCPUs (AMD EPYC).", "single points in four functionals, with PBE0's charges and bond orders, in the DFT code (10 atoms): 33 s on 4 vCPUs (AMD EPYC).", "PBE0 single points without and with spin–orbit coupling, in the DFT code, 2 runs (15 to 25 atoms): 34 to 37 s each on 8 vCPUs (AMD EPYC).", "CCSD(T) in a triple-zeta basis, and MP2 in a quadruple-zeta one, in the DFT code (25 atoms): 59 s on one H200.", "CCSD(T) in a triple-zeta basis, and MP2 in a quadruple-zeta one, in the DFT code (15 atoms): 422 s on 16 vCPUs (AMD EPYC).", "PBE0 single points without and with spin–orbit coupling, in the DFT code (10 atoms): 4 s on 4 vCPUs (AMD EPYC).", "CCSD(T) in a triple-zeta basis, and MP2 in a quadruple-zeta one, in the DFT code (10 atoms): 13 s on 8 vCPUs (AMD EPYC).", "PBE0-D3(BJ) single points of the two unrelaxed fragments, in the DFT code (15 atoms): 118 s on 8 vCPUs (AMD EPYC)."]}